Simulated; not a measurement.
{"film": "amorphous SrTiO₃", "guest": "Ca", "charge": "+2", "method": "Plane-wave PAW DFT in our DFT code, at Γ, in fixed periodic cells with one added atom of the guest. Many starts were proposed by a learned potential, and r²SCAN found every structure here, with a cutoff of 330 eV, coarse grids and a held total spin. Energies are single points at those structures, with a free spin and the program's search for lower electronic states, in r²SCAN, r²SCAN+rVV10 and PBEsol at 570 eV, and in HSE06 and DD-PBE0 at 510 eV. (The cutoffs are smooth, and the program's warnings quote their upper ends, 10% higher.) Another method may prefer another site, spin or path than r²SCAN's. DD-PBE0 is PBE0 with 1/ε∞ of exact exchange, here 0.26. A full shell with a wide gap was tested for a magnetic state only in r²SCAN. There is no spin–orbit coupling, and no thermal or zero-point term. A cell's highest filled and lowest empty Kohn–Sham levels are given where they lie at the guest, shifted for its images, which can put them outside the gap.", "cells": "The film is modelled by 6 periodic cells, with no surface, which were chosen from 8 for a low energy and a wide gap. First the learned potential PET-MAD-S 1.6 quenched them from the melt at a median rate of about 60 K/ps, with springs to keep hot anions from pairing. r²SCAN, in an earlier build of our DFT code, then aged each by keeping whichever of over 100 local disturbances lowered it, and r²SCAN+rVV10 relaxed it to zero stress. This record uses 2 of them.", "check_against_measurements": "This film and charge haven't been checked. In the method's main check, which it missed, singly charged ions' barriers in SiO₂ and As₂Se₃ were about a quarter too low. Six looser comparisons were from 56% too low to 31% too high, and four disputed or doubtful measurements were missed by factors of 2 to 9.", "known_errors": "Cells' barriers scatter by a median 21% of their mean. A missed chain leaves a barrier too high, and a missed site too low. Searched twice as hard from another seed, 11 barriers under 2.8 eV moved by a mean of 7% (37% at worst). Higher ones are usually too high: 11 moved by a mean of 12% (39% at worst), mostly downwards. The RPA, at r²SCAN's structures, differed from 113 full shells' barriers by a mean of 4%, and VASP's r²SCAN from 14 barriers by 1%. In cells four times as large, 9 barriers at charge +1 moved by a mean of 1.4%, and 3 other saddles weren't found again. Real films have rarer and deeper traps, and other defects, than a few small cells do.", "film_alone": {"atoms_in_a_cell": {"O": 63, "Sr": 21, "Ti": 21}, "density_g_per_cm3": 4.22, "r²SCAN_permittivity_at_Γ_as_a_median_of_three_cells": {"static": 15.32, "optical": 3.8}, "gap_at_Γ_eV": {"r²SCAN": 3.57, "r²SCAN+rVV10": 3.56, "PBEsol": 3.17, "HSE06": 4.8, "DD-PBE0": 5.67}}, "definitions": "A cell's barrier is the highest top on the lowest chain of hops found that takes the guest from its lowest site to a site at least 10 Å away, and counts from the lowest site. The search, in r²SCAN, pulled the guest from the low sites in many directions, ran elastic bands between some of them, converged the saddles that mattered, and relaxed to both sides of each. The other methods were run only at the first site and r²SCAN's one or two highest tops, so they can miss their own highest. It's that atom's own barrier, with no field and no other defect. The charge is the whole cell's, and the barrier has no correction for its images. The film's strain energy is that of its atoms as they stand, with the guest taken away, over the untouched film. Its lasting change compares the last site with the first, each emptied and relaxed. Two of the film's atoms count as bonded up to 0.33 Å over their covalent radii's sum, unless both are Si, Ge, B or P and they share two or more N, O or C neighbours. A bond is listed as broken or made only if their distance also changes by over 0.5 Å, and a metal's contacts with metals, Si or Ge aren't listed.", "this_charge's_mean_energy_over_the_stablest_at_mid-gap_eV": {"r²SCAN": 0.0, "HSE06": 0.0}, "mean_barrier_eV": {"r²SCAN": 2.24, "r²SCAN+rVV10": 2.26, "PBEsol": 1.92, "HSE06": 2.16, "DD-PBE0": 2.17}, "methods_spread_percent_of_r²SCAN's": 15, "methods_agree_on_the_cells'_order": true, "rates": {"about": "log₁₀ of the rate a second of such a move, from each method's mean barrier, with an assumed prefactor of 10¹³ a second, no field, and the film and the charge unchanged. An error of 0.2 eV is 1.5 powers of ten at 400 °C.", "100 °C": {"r²SCAN": -17.3, "r²SCAN+rVV10": -17.5, "PBEsol": -12.9, "HSE06": -16.2, "DD-PBE0": -16.3, "r²SCAN's_slowest_and_fastest_cells": [-21.3, -13.3]}, "400 °C": {"r²SCAN": -3.8, "r²SCAN+rVV10": -3.9, "PBEsol": -1.4, "HSE06": -3.2, "DD-PBE0": -3.2, "r²SCAN's_slowest_and_fastest_cells": [-6.0, -1.6]}}, "by_cell": {"cell 1": {"search": "13 paths that a learned potential proposed, 141 pulls and 15 bands met 98 sites and 44 converged saddles, in 9,294 force calls, of which the last 3,848 gained little or nothing.", "barrier_eV": {"r²SCAN": 2.54, "r²SCAN+rVV10": 2.56, "PBEsol": 2.12, "HSE06": 2.44, "DD-PBE0": 2.45}, "r²SCAN": {"lowest_site": {"film's_bonds_changed": {"broken": {"Sr–O": 9}, "made": {"Sr–O": 7}}, "neighbours_Å": "O 2.27, O 2.28, O 2.32, O 2.40, O 2.45, O 2.66", "guest's_Bader_charge_e": 1.58, "cell's_moment_μB": 0, "film's_strain_energy_eV": 3.42, "atoms_within_3.6_Å_of_the_guest_xyz": "O -1.59 0.96 -1.31; O 2.25 -0.36 0.13; O 0.26 1.33 1.88; O 0.30 -0.56 -2.32; O -1.19 -1.05 1.86; O 0.65 -2.58 -0.14; Ti -0.39 0.10 3.03; Ti 2.33 -2.01 -0.63; Sr -1.42 -2.35 -1.67; Ti -1.14 0.60 -3.08"}, "highest_top": {"distance_from_the_lowest_site_Å": 8.6, "film's_bonds_changed_since_then": {"broken": {"Sr–O": 10}, "made": {"Sr–O": 12, "Ti–O": 1}}, "neighbours_Å": "O 2.17, O 2.18, O 2.29, O 2.29, O 2.38, Sr 3.02", "guest's_Bader_charge_e": 1.54, "cell's_moment_μB": 0, "film's_strain_energy_eV": 3.76, "atoms_within_3.6_Å_of_the_guest_xyz": "O -1.74 1.28 0.16; O 0.25 0.10 2.17; O 1.39 1.10 -1.45; O -1.66 -1.29 0.93; O 0.87 -2.09 -0.75; Ti -0.76 -1.34 2.46; Sr 0.23 -0.44 -2.98; Ti -3.09 0.20 0.74; Ti 2.42 2.30 -0.44; Sr -0.55 2.66 2.03; Sr 3.23 -0.71 -1.18; Ti 1.58 -3.03 0.85; O 2.88 -1.79 0.99; O 0.42 -2.74 2.27"}, "hops": [{"top_eV": 2.25, "neighbours_at_the_top_Å": "O 2.27, O 2.33, O 2.34, O 2.38, O 2.40", "next_site_eV": 1.66, "neighbours_there_Å": "O 2.27, O 2.28, O 2.28, O 2.29, O 2.36", "guest_moves_Å": 2.8, "film's_largest_move_Å": 2.3, "lesser_sites_passed": 2}, {"top_eV": 2.14, "neighbours_at_the_top_Å": "O 2.22, O 2.23, O 2.23, O 2.31, O 2.33", "next_site_eV": 1.27, "neighbours_there_Å": "O 2.19, O 2.20, O 2.25, O 2.32, O 2.41, O 2.63", "guest_moves_Å": 1.0, "film's_largest_move_Å": 2.3, "lesser_sites_passed": 2}, {"top_eV": 2.04, "neighbours_at_the_top_Å": "O 2.15, O 2.18, O 2.39, O 2.40, O 2.54, O 2.54", "next_site_eV": 1.79, "neighbours_there_Å": "O 2.28, O 2.38, O 2.42, O 2.44, O 2.47", "guest_moves_Å": 3.0, "film's_largest_move_Å": 2.3, "lesser_sites_passed": 2}, {"top_eV": 2.31, "neighbours_at_the_top_Å": "O 2.27, O 2.28, O 2.35, O 2.37, O 2.53, O 2.78", "next_site_eV": 0.24, "neighbours_there_Å": "O 2.27, O 2.30, O 2.36, O 2.40, O 2.50, O 2.71, O 2.90", "guest_moves_Å": 0.5, "film's_largest_move_Å": 1.5}, {"top_eV": 2.54, "neighbours_at_the_top_Å": "O 2.17, O 2.18, O 2.29, O 2.29, O 2.38, Sr 3.02", "next_site_eV": 0.28, "neighbours_there_Å": "O 2.21, O 2.28, O 2.47, O 2.51, O 2.52, O 2.75", "guest_moves_Å": 4.4, "film's_largest_move_Å": 4.1, "lesser_sites_passed": 1}, {"top_eV": 2.12, "top_is": "a site with next to no barrier beside it", "neighbours_at_the_top_Å": "O 2.19, O 2.32, O 2.38, O 2.48, O 2.53, Sr 3.35", "next_site_eV": 2.12, "neighbours_there_Å": "O 2.19, O 2.32, O 2.38, O 2.48, O 2.53, Sr 3.35", "guest_moves_Å": 3.1, "film's_largest_move_Å": 1.7, "lesser_sites_passed": 1}], "film's_bonds_changed_at_the_end": {"broken": {"Sr–O": 13}, "made": {"Sr–O": 11}}, "lasting_change_in_the_film_eV": 1.1}}, "cell 2": {"search": "207 pulls and 17 bands met 61 sites and 11 converged saddles, in 7,449 force calls, of which the last 3,911 gained little or nothing.", "barrier_eV": {"r²SCAN": 1.95, "r²SCAN+rVV10": 1.97, "PBEsol": 1.72, "HSE06": 1.88, "DD-PBE0": 1.9}, "r²SCAN": {"lowest_site": {"film's_bonds_changed": "none", "neighbours_Å": "O 2.21, O 2.22, O 2.26, O 2.29, O 2.38", "guest's_Bader_charge_e": 1.55, "cell's_moment_μB": 0, "film's_strain_energy_eV": 2.12, "atoms_within_3.6_Å_of_the_guest_xyz": "O 0.40 1.92 -1.01; O 0.02 0.67 2.12; O 1.35 -1.42 1.12; O -0.95 -1.12 -1.75; O -2.28 -0.16 0.66; Ti 1.65 -0.19 2.49; Ti -2.76 -0.66 -1.21; O 1.95 -1.43 -1.97; Ti -1.81 -0.12 2.61; Sr 0.56 0.63 -3.15; Sr 0.09 -3.26 -0.57; O -2.79 0.96 -1.82"}, "highest_top": {"distance_from_the_lowest_site_Å": 4.1, "film's_bonds_changed_since_then": {"broken": {"Sr–O": 4, "Ti–O": 2}, "made": {"Sr–O": 3}}, "neighbours_Å": "O 2.15, O 2.26, O 2.29, O 2.38, O 2.48, Sr 2.94, Sr 3.12", "guest's_Bader_charge_e": 1.56, "cell's_moment_μB": 0, "film's_strain_energy_eV": 3.48, "atoms_within_3.6_Å_of_the_guest_xyz": "O -0.09 1.26 -1.74; O -0.33 -1.03 1.99; O 1.04 -1.93 -0.66; O -0.80 2.15 0.60; O -1.80 -1.67 -0.37; Sr -2.36 0.47 1.68; Ti -0.47 -2.94 -0.22; O 2.28 1.89 -0.59; Ti -1.40 2.49 -1.13; Sr 2.47 -0.07 -1.90; Ti 0.46 -0.22 3.38; O 2.16 -0.12 2.69; O -3.09 1.49 -0.57; Sr 1.60 2.60 1.75"}, "hops": [{"top_eV": 1.63, "neighbours_at_the_top_Å": "O 2.09, O 2.20, O 2.26, O 2.28, O 3.00, Sr 3.02, Sr 3.13", "next_site_eV": 1.05, "neighbours_there_Å": "O 2.27, O 2.29, O 2.37, O 2.49, O 2.51, O 2.55, O 2.88", "guest_moves_Å": 2.9, "film's_largest_move_Å": 1.6, "lesser_sites_passed": 2}, {"top_eV": 1.95, "neighbours_at_the_top_Å": "O 2.15, O 2.26, O 2.29, O 2.38, O 2.48, Sr 2.94, Sr 3.12", "next_site_eV": 0.0, "neighbours_there_Å": "O 2.16, O 2.21, O 2.26, O 2.34, O 2.45, O 2.64", "guest_moves_Å": 7.9, "film's_largest_move_Å": 1.7, "lesser_sites_passed": 5}], "film's_bonds_changed_at_the_end": {"broken": {"Sr–O": 2, "Ti–O": 1}, "made": {"Sr–O": 2}}, "lasting_change_in_the_film_eV": 0.0}}}, "doubts": ["Some of these results are doubtful; see the notes after them."], "notes_on_the_results": {"doubts": ["In cell 1 the guest leaves the film damaged, so a lower way probably exists, which may be a collective one."]}, "run_times": ["further relaxations at one charge, in r²SCAN at the searches' cutoff, in our DFT code, 2 runs (106 atoms): 58 to 74 s each on one H100.", "a stretch of the search for hops, in r²SCAN at the searches' cutoff, in our DFT code, 3 runs (106 atoms): 374 to 834 s each on one H100.", "searches for saddles and their ends with a learned potential, and not DFT, 2 runs (106 atoms): 354 to 472 s each on one shared H100.", "saddles from proposed paths, in r²SCAN at the searches' cutoff, in our DFT code (106 atoms): 224 s on one H100.", "bands that could complete a lower chain, in r²SCAN at the searches' cutoff, in our DFT code, 2 runs (106 atoms): 26 to 44 s each on one H100.", "single points in r²SCAN, with the search for lower states, in our DFT code, 6 runs (105 to 106 atoms): 197 to 696 s each on 8 vCPUs (AMD EPYC 9755).", "single points in r²SCAN, then r²SCAN+rVV10, then PBEsol, with the search for lower states, in our DFT code, 4 runs (106 atoms): 152 to 200 s each on 8 vCPUs (AMD EPYC 9755).", "single points in HSE06, then DD-PBE0, with the search for lower states, in our DFT code, 4 runs (106 atoms): 16 to 27 s each on one H100.", "relaxations of the film with the guest taken out, in r²SCAN at the searches' cutoff, in our DFT code, 2 runs (105 atoms): 375 to 618 s each on 4 vCPUs (AMD EPYC 9755)."]}